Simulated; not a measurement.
{"material": "Pm-3n V₃Sb(100) on Pnma Ni₂Si(001)", "family": "joints between two conductors", "design": {"substrate": "Ni2Si", "film": "V3Sb", "fit": 1}, "method": "One abrupt interface between two stoichiometric slabs in vacuum, at 0 K, with the film strained to the substrate. Indices are on the axes of each space group's standard setting. Each crystal was relaxed beforehand in r²SCAN+rVV10 in VASP. The learned potential PET-MAD ranked its faces and endings, and with D3 chose the arrangement, and but for magnetic metals and some other magnets set the film's thinning and inner displacements and each slab's far face, which DFT holds as they are. r²SCAN+rVV10 in our DFT code (PAW, 480 eV, dipole correction) relaxed up to 6 Å on each side of the interface, and the same atoms of each slab alone, for up to three pairs of endings. The values are those of the pair with the highest work of separation less the cost of its two cuts, which is the potential's less what the bare slabs gain in DFT.", "check_against_measurements": {"summary": "The works were compared with published values for 30 pairs. The 6 pairs of solid elements, whose values rest on estimated surface energies, were 0.27 J/m² off (root mean square), but the 24 of a metal on a carbide, nitride or boride, mostly measured as liquid drops and then raised by 28% (the median by which the solid metals' calculated surface energies exceed their liquids' measured surface tensions), were 1.3 J/m² too high on average, and their differences hardly beat predicting none (1.15 against 1.26 J/m²). The work functions of 41 faces, nearly all of elements, were 0.31 eV off, and 0.11 eV too low on average. Works between other compounds, and the distance, are unchecked. About a fifth of the library was added after this comparison: most of its magnets, ordered alloys and semimetals, every crystal of over 24 atoms, and those with Pr, Nd or a noble gas.", "properties": {"work of separation": {"bar": "missed, with an error in a change of 1.18 J/m², against a bar of 0.45 and 1.44 for predicting no change", "least_change_taken_as_resolved": "1.45 J/m²"}, "contact potential": {"bar": "missed, with an error in a change of 0.41 eV, against a bar of 0.30 and 0.82 for predicting no change", "least_change_taken_as_resolved": "0.45 eV"}}}, "warnings": ["Nothing tests how far the two crystals would react in time, or whether this interface could be grown. Other faces, endings or oxygen contents can give very different values."], "substrate": {"formula": "Ni2Si", "space_group": "Pnma", "lattice_lengths_A": [4.913, 3.698, 6.996], "face": "(001)", "cells_in_the_ending": 1, "outer_planes_before_relaxing": "Ni, Si at 0.6 Å, Ni at 1.0 Å, Ni at 1.9 Å", "on_the_relaxed_bare_face": "each element's outermost atom lies at a depth of 0.0 Å for Ni and 0.4 Å for Si", "bare_work_function_eV": 4.75}, "film": {"formula": "V3Sb", "space_group": "Pm-3n", "lattice_lengths_A": [4.899, 4.899, 4.899], "face": "(100)", "cells_in_the_ending": 1, "outer_planes_before_relaxing": "V, V₂Sb at 1.2 Å, V at 2.4 Å", "on_the_relaxed_bare_face": "each element's outermost atom lies at a depth of 0.0 Å for V and 1.0 Å for Sb", "note": "The lattice lengths are the unstrained crystal's, and the bare levels the strained film's.", "bare_work_function_eV": 3.76}, "fit": "3 cells of V₃Sb(100) on 4 of Ni₂Si(001), with [010] along [100], in 72.7 Å² and 156 atoms; the film is strained by +0.7% and +0.3% in the plane and −0.1% along its normal", "values": {"work_of_separation_J_per_m2": 4.22, "shortest_distance_across_A": 2.4, "contact_potential_eV": -0.99}, "standard_errors": {"work_of_separation_J_per_m2": 0.05, "contact_potential_eV": 0.09, "shortest_distance_across_A": 0.05}, "definitions": {"work_of_separation_J_per_m2": "The energy to part the interface into two relaxed slabs, with the film still strained.", "shortest_distance_across_A": "The shortest distance between an atom of the substrate and one of the film.", "contact_potential_eV": "The film's work function less the substrate's, on the bare faces that join.", "standard_errors": "Rough allowances for tied endings, a field in a slab, charge in r²SCAN's bands or a semimetal's gap on the k-mesh. They aren't statistical, and leave out the method's own error."}, "search": ["the learned potential PET-MAD, with D3's dispersion, relaxed 48 placings of 6 pairs of endings, and has a work of separation of 4.42 J/m² for this one", "Ni₂Si ends, before relaxing and in one cell of its face, in Ni, Si at 0.6 Å, Ni at 1.0 Å, Ni at 1.9 Å", "V₃Sb ends, before relaxing and in one cell of its face, in V, V₂Sb at 1.2 Å, V at 2.4 Å"], "other_endings": ["in the same DFT with Ni₂Si ending in Ni, Si at 0.4 Å, Ni at 1.0 Å, Ni at 1.6 Å, which ranks 0.09 J/m² behind: contact potential −0.81 eV and work of separation 4.12 J/m², with a bare work function of 4.57 eV for Ni₂Si and V–Si nearest across (its joined cell's furthest atom, of V, moved 0.90 Å)", "in the same DFT with Ni₂Si ending in Si, Ni at 0.4 Å, Ni at 1.2 Å, Si at 1.6 Å, which ranks 0.38 J/m² behind: contact potential −1.23 eV and work of separation 3.89 J/m², with a bare work function of 4.99 eV for Ni₂Si and V–Si nearest across (its joined cell's furthest atom, of V, moved 0.88 Å)", "another pair of endings ties with the first, in this ranking or in the potential's alone, so its values could have come first"], "bonding": "shortest distance across 2.40 Å (Sb–Ni, the film's atom first); contacts within 1.17 times their covalent radii and 0.7 Å of both atoms' shortest: Sb–Ni 5.5 per nm² at 2.40–2.83 Å, V–Ni 33.0 per nm² at 2.42–3.08 Å, V–Si 12.4 per nm² at 2.42–3.03 Å", "structure": {"cell_A": [[0.0, 4.913, 0.0], [-14.792, 0.0, 0.0], [0.0, 0.0, 38.4]], "symbols": "Ni Si Ni Ni Si Ni Ni Si Ni Ni Si Ni Ni Si Ni Ni Si Ni Ni Si Ni Ni Si Ni Ni Si Ni Ni Si Ni Ni Si Ni Ni Si Ni Ni Si Ni Ni Si Ni Ni Si Ni Ni Si Ni Ni Si Ni Ni Si Ni Ni Si Ni Ni Si Ni Ni Si Ni Ni Si Ni Ni Si Ni Ni Si Ni Ni Si Ni Ni Si Ni Ni Si Ni Ni Si Ni Ni Si Ni Ni Si Ni Ni Si Ni Ni Si Ni V V Sb V V V Sb V V V Sb V V V Sb V V V Sb V V V Sb V V V Sb V V V Sb V V V Sb V V V Sb V V V Sb V V V Sb V V V Sb V V V Sb V V V Sb V", "substrate_atoms": 96, "positions_from_the_learned_potential_A": [[-10.17, 4.71, 6.64], [-8.32, 0.96, 7.12], [-8.32, 3.28, 7.5], [-10.17, 1.69, 8.3], [-10.17, 3.92, 8.72], [-8.32, 0.26, 9.41], [-8.32, 2.71, 9.96], [-10.17, 1.48, 10.6], [-10.17, 4.1, 11.0], [-8.32, 0.84, 11.83], [-8.32, 3.48, 12.21], [-10.17, 2.25, 12.86], [-10.17, 4.7, 13.46], [-8.32, 1.03, 14.11], [-8.33, 3.31, 14.45], [-10.19, 1.64, 15.31], [-10.19, 3.93, 15.68], [-8.32, 0.2, 16.3], [-8.32, 2.65, 16.77], [-10.2, 1.48, 17.58], [-10.21, 4.13, 17.98], [-8.32, 0.85, 18.66], [-8.28, 3.37, 18.89], [-10.09, 2.26, 19.76], [-6.47, 4.71, 6.64], [-4.62, 0.96, 7.12], [-4.62, 3.28, 7.5], [-6.47, 1.69, 8.3], [-6.47, 3.92, 8.72], [-4.63, 0.26, 9.41], [-4.62, 2.71, 9.96], [-6.47, 1.48, 10.6], [-6.47, 4.1, 11.0], [-4.62, 0.84, 11.83], [-4.62, 3.48, 12.21], [-6.47, 2.25, 12.86], [-6.47, 4.7, 13.46], [-4.62, 1.03, 14.11], [-4.6, 3.31, 14.48], [-6.46, 1.64, 15.29], [-6.45, 3.92, 15.67], [-4.62, 0.26, 16.38], [-4.62, 2.72, 16.92], [-6.44, 1.5, 17.55], [-6.43, 4.15, 17.95], [-4.65, 0.87, 18.91], [-4.74, 3.34, 19.26], [-6.59, 2.2, 19.77], [-2.77, 4.71, 6.64], [-0.93, 0.96, 7.12], [-0.93, 3.28, 7.5], [-2.78, 1.69, 8.3], [-2.77, 3.92, 8.72], [-0.93, 0.26, 9.41], [-0.93, 2.71, 9.96], [-2.77, 1.48, 10.6], [-2.77, 4.1, 11.0], [-0.92, 0.84, 11.83], [-0.92, 3.48, 12.21], [-2.77, 2.25, 12.86], [-2.77, 4.7, 13.46], [-0.92, 1.03, 14.11], [-0.92, 3.31, 14.51], [-2.77, 1.66, 15.33], [-2.76, 3.95, 15.73], [-0.93, 0.27, 16.38], [-0.93, 2.74, 17.02], [-2.8, 1.44, 17.59], [-2.83, 4.13, 18.05], [-0.94, 0.87, 18.84], [-0.96, 3.67, 19.37], [-2.68, 2.26, 19.71], [-13.87, 4.71, 6.64], [-12.02, 0.96, 7.12], [-12.02, 3.28, 7.5], [-13.87, 1.69, 8.3], [-13.87, 3.92, 8.72], [-12.02, 0.26, 9.41], [-12.02, 2.71, 9.96], [-13.87, 1.48, 10.6], [-13.87, 4.1, 11.0], [-12.02, 0.84, 11.83], [-12.02, 3.48, 12.21], [-13.87, 2.25, 12.86], [-13.87, 4.7, 13.46], [-12.02, 1.03, 14.11], [-12.04, 3.31, 14.5], [-13.87, 1.66, 15.33], [-13.87, 3.94, 15.75], [-12.03, 0.27, 16.41], [-12.03, 2.73, 16.97], [-13.85, 1.45, 17.59], [-13.83, 4.16, 18.07], [-11.99, 0.89, 18.97], [-11.94, 3.49, 19.39], [-14.0, 2.3, 19.66], [-1.2, 0.98, 31.36], [-1.2, 3.5, 31.36], [-13.52, 2.24, 31.76], [-13.51, 4.7, 30.42], [-14.73, 2.24, 29.18], [-12.28, 2.24, 29.19], [-1.18, 4.7, 29.04], [-13.51, 4.7, 27.92], [-1.18, 1.02, 26.68], [-1.18, 3.47, 26.68], [-13.5, 2.24, 26.69], [-13.51, 4.7, 25.49], [-14.77, 2.25, 24.32], [-12.24, 2.25, 24.32], [-1.18, 4.72, 24.25], [-13.51, 4.69, 23.04], [-1.12, 0.86, 21.64], [-1.16, 3.44, 21.87], [-13.51, 2.23, 21.99], [-13.71, 4.73, 20.63], [-11.06, 0.98, 31.36], [-11.06, 3.5, 31.36], [-8.59, 2.24, 31.76], [-8.58, 4.7, 30.42], [-9.8, 2.24, 29.18], [-7.35, 2.24, 29.19], [-11.04, 4.7, 29.04], [-8.58, 4.7, 27.92], [-11.04, 1.02, 26.68], [-11.04, 3.47, 26.68], [-8.57, 2.24, 26.69], [-8.56, 4.7, 25.44], [-9.8, 2.25, 24.23], [-7.33, 2.24, 24.22], [-11.03, 4.72, 24.29], [-8.59, 4.69, 22.93], [-11.14, 0.92, 21.8], [-11.08, 3.48, 21.93], [-8.52, 2.23, 21.73], [-9.5, 4.71, 20.53], [-6.13, 0.98, 31.36], [-6.13, 3.5, 31.36], [-3.66, 2.24, 31.76], [-3.65, 4.7, 30.42], [-4.87, 2.24, 29.18], [-2.42, 2.24, 29.19], [-6.11, 4.7, 29.04], [-3.64, 4.7, 27.92], [-6.11, 1.02, 26.68], [-6.11, 3.47, 26.68], [-3.64, 2.24, 26.69], [-3.65, 4.7, 25.47], [-4.9, 2.24, 24.27], [-2.39, 2.25, 24.3], [-6.12, 4.7, 24.24], [-3.64, 4.66, 23.0], [-6.03, 0.93, 21.77], [-6.01, 3.53, 21.79], [-3.62, 2.19, 21.92], [-3.15, 4.68, 20.6]], "relaxed_positions_A": [[-10.17, 4.71, 6.64], [-8.32, 0.96, 7.12], [-8.32, 3.28, 7.5], [-10.17, 1.69, 8.3], [-10.17, 3.92, 8.72], [-8.32, 0.26, 9.41], [-8.32, 2.71, 9.96], [-10.17, 1.48, 10.6], [-10.17, 4.1, 11.0], [-8.32, 0.84, 11.83], [-8.32, 3.48, 12.21], [-10.17, 2.25, 12.86], [-10.17, 4.7, 13.46], [-8.32, 1.03, 14.11], [-8.33, 3.3, 14.45], [-10.19, 1.61, 15.32], [-10.19, 3.87, 15.7], [-8.32, 0.18, 16.27], [-8.32, 2.63, 16.82], [-10.21, 1.4, 17.6], [-10.22, 4.06, 18.0], [-8.33, 0.8, 18.67], [-8.28, 3.33, 18.95], [-10.11, 2.21, 19.8], [-6.47, 4.71, 6.64], [-4.62, 0.96, 7.12], [-4.62, 3.28, 7.5], [-6.47, 1.69, 8.3], [-6.47, 3.92, 8.72], [-4.63, 0.26, 9.41], [-4.62, 2.71, 9.96], [-6.47, 1.48, 10.6], [-6.47, 4.1, 11.0], [-4.62, 0.84, 11.83], [-4.62, 3.48, 12.21], [-6.47, 2.25, 12.86], [-6.47, 4.7, 13.46], [-4.62, 1.03, 14.11], [-4.61, 3.3, 14.49], [-6.46, 1.61, 15.3], [-6.46, 3.87, 15.7], [-4.62, 0.21, 16.35], [-4.63, 2.67, 16.95], [-6.45, 1.41, 17.55], [-6.44, 4.09, 18.0], [-4.64, 0.82, 18.89], [-4.74, 3.29, 19.32], [-6.59, 2.11, 19.79], [-2.77, 4.71, 6.64], [-0.93, 0.96, 7.12], [-0.93, 3.28, 7.5], [-2.78, 1.69, 8.3], [-2.77, 3.92, 8.72], [-0.93, 0.26, 9.41], [-0.93, 2.71, 9.96], [-2.77, 1.48, 10.6], [-2.77, 4.1, 11.0], [-0.92, 0.84, 11.83], [-0.92, 3.48, 12.21], [-2.77, 2.25, 12.86], [-2.77, 4.7, 13.46], [-0.92, 1.03, 14.11], [-0.92, 3.3, 14.51], [-2.77, 1.63, 15.33], [-2.76, 3.88, 15.75], [-0.92, 0.22, 16.36], [-0.93, 2.69, 17.04], [-2.8, 1.38, 17.6], [-2.85, 4.05, 18.05], [-0.95, 0.81, 18.84], [-0.97, 3.61, 19.34], [-2.66, 2.21, 19.75], [-13.87, 4.71, 6.64], [-12.02, 0.96, 7.12], [-12.02, 3.28, 7.5], [-13.87, 1.69, 8.3], [-13.87, 3.92, 8.72], [-12.02, 0.26, 9.41], [-12.02, 2.71, 9.96], [-13.87, 1.48, 10.6], [-13.87, 4.1, 11.0], [-12.02, 0.84, 11.83], [-12.02, 3.48, 12.21], [-13.87, 2.25, 12.86], [-13.87, 4.7, 13.46], [-12.02, 1.03, 14.11], [-12.04, 3.3, 14.5], [-13.86, 1.63, 15.34], [-13.88, 3.88, 15.76], [-12.03, 0.22, 16.39], [-12.03, 2.67, 17.0], [-13.85, 1.37, 17.61], [-13.82, 4.08, 18.08], [-12.01, 0.85, 18.99], [-11.96, 3.42, 19.42], [-14.04, 2.23, 19.71], [-1.18, 0.96, 31.44], [-1.18, 3.48, 31.44], [-13.5, 2.22, 31.84], [-13.49, 4.68, 30.49], [-14.71, 2.22, 29.25], [-12.26, 2.22, 29.27], [-1.16, 4.67, 29.12], [-13.48, 4.68, 28.0], [-1.16, 1.0, 26.76], [-1.16, 3.44, 26.76], [-13.48, 2.22, 26.76], [-13.52, 4.67, 25.56], [-14.73, 2.23, 24.4], [-12.25, 2.23, 24.37], [-1.17, 4.7, 24.27], [-13.45, 4.66, 23.08], [-1.1, 0.84, 21.65], [-1.12, 3.44, 21.83], [-13.5, 2.2, 22.04], [-13.71, 4.68, 20.68], [-11.04, 0.96, 31.44], [-11.04, 3.48, 31.44], [-8.57, 2.22, 31.84], [-8.55, 4.68, 30.49], [-9.78, 2.22, 29.25], [-7.33, 2.22, 29.27], [-11.02, 4.67, 29.12], [-8.55, 4.68, 28.0], [-11.02, 1.0, 26.76], [-11.02, 3.44, 26.76], [-8.55, 2.22, 26.76], [-8.55, 4.68, 25.51], [-9.77, 2.23, 24.32], [-7.34, 2.22, 24.29], [-11.01, 4.69, 24.36], [-8.57, 4.68, 22.99], [-11.1, 0.94, 21.91], [-11.1, 3.49, 21.96], [-8.55, 2.22, 21.82], [-9.46, 4.7, 20.56], [-6.11, 0.96, 31.44], [-6.11, 3.48, 31.44], [-3.64, 2.22, 31.84], [-3.62, 4.68, 30.49], [-4.85, 2.22, 29.25], [-2.4, 2.22, 29.27], [-6.09, 4.67, 29.12], [-3.62, 4.68, 28.0], [-6.09, 1.0, 26.76], [-6.09, 3.44, 26.76], [-3.62, 2.22, 26.76], [-3.61, 4.67, 25.53], [-4.86, 2.22, 24.35], [-2.39, 2.23, 24.38], [-6.1, 4.67, 24.3], [-3.66, 4.65, 23.05], [-6.04, 1.0, 21.86], [-6.02, 3.49, 21.81], [-3.58, 2.18, 21.99], [-3.19, 4.66, 20.64]], "largest_force_eV_per_A": 0.011}, "run_times": ["structure search with the learned potential PET-MAD and D3 (156 atoms): 401 s on 16 vCPUs (AMD EPYC).", "r²SCAN+rVV10 relaxation of a slab in our DFT code, 7 runs (60 to 156 atoms): 188 to 956 s each on 16 vCPUs (AMD EPYC, Intel Xeon).", "r²SCAN+rVV10 single point of a slab in our DFT code, 7 runs (60 to 156 atoms): 43 to 587 s each on 16 vCPUs (AMD EPYC, Intel Xeon)."]}